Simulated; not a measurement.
{"material": "amorphous SiO₂/largely crystalline HfO₂ with an oxide layer of 75% Ti and 25% Mg", "family": "dipole layers between amorphous silica and largely crystalline hafnia", "design": {"dopant": "Mg", "codopant": "Ti", "share": 75}, "added_cations_1e14_per_cm2": {"Mg": 1.81, "Ti": 5.44}, "method": "Learned potentials made this structure. NEP89 quenched the two films, and PET-MAD relaxed them, and then, with every mass set to 25 u, melted the middle of the stack at 5000 K, held it at 3200 K for 4.5 ps, cooled it to 1400 K in 9 ps and then to 100 K, and relaxed it. r²SCAN at 500 eV (PAW, Γ point, dipole correction) then relaxed it for up to 12 steps, towards 0.12 eV/Å. Atoms tagged 0 stayed where the potentials put them, and those tagged 2 moved as one body. The undoped stacks' and crystalline oxides' values were calculated beforehand in the DFT code, with the same PAW files. A threshold shift is the vacuum step of a blank, which is the same stack with a layer of HfO₂, less this stack's.", "check_against_measurements": "This method missed its check: for six elements, differences between mean shifts were 0.32 V off, where 0.25 was allowed and predicting no change gives 0.44. That supports a large change's direction, and not its size. The other quantities are unchecked. Measured with Ti alone, in other stacks: about +0.25 V for 1 nm of its oxide (Maeng et al., Applied Physics Letters 96, 082905, 2010).", "limits": "There is no silicon channel, gate metal or fixed charge, and the layer was put at the interface by hand. The potentials have no explicit long-range electrostatics. PET-MAD's energies favour large dipoles more than r²SCAN's do, so it probably exaggerates differences between layers. The slab's free faces can set its gap. The melt's height is fixed by an assumed volume for each oxide, which the added thickness mostly repeats.", "note": "This is one small glass. Its step scatters from glass to glass by 0.6 to 1.2 V, depending on the layer, so only the mean of many is a prediction. A state's shares are as the DFT code divides it among the atoms, and another division would give other shares.", "zero_of_the_shifts": "The blank only adds HfO₂ to HfO₂, which should shift nothing, yet its vacuum step lies 0.26 ± 0.05 V from that of the stack with no layer, for an unknown cause. So the zero of these shifts is unsure by about that much, and those from the blank were mostly more negative than the measured ones. This layer's mean shift is negative from the blank and positive from the stack with no layer, so the calculation doesn't show which way it moves a threshold.", "threshold_shift_of_all_cells_V": {"mean": -0.209, "standard_error": 0.064, "cells": 125, "mean_from_the_stack_with_no_layer": 0.057}, "r2SCAN": {"vacuum_step_hafnia_less_silica_eV": -1.586, "slab_gap_eV": 3.385, "highest_filled_state_shares": {"Si": 0.0, "O": 0.95, "Hf": 0.04, "Ti": 0.01, "Mg": 0.0}, "lowest_empty_state_shares": {"Si": 0.01, "O": 0.19, "Hf": 0.03, "Ti": 0.77, "Mg": 0.0}, "threshold_shift_V": -0.435, "largest_force_left_eV_per_angstrom": 0.112, "dopants": {"Mg": {"effective_coordination_number": 3.95, "oxygen_bond_angstrom": 1.991, "share_of_its_oxygens_on_Si": 0.38, "share_of_its_oxygens_on_Hf": 0.75}, "Ti": {"effective_coordination_number": 4.06, "oxygen_bond_angstrom": 1.853, "share_of_its_oxygens_on_Si": 0.41, "share_of_its_oxygens_on_Hf": 0.63}}, "Si_O_Si_bridges": 38, "oxygens_on_one_Si": 20, "O_O_bonds": 0}, "structure_from_the_learned_potentials": {"cell_angstrom": [10.5, 10.5, 29.0], "elements": "Si O Si O Si O Si Si O O O Si O Si O O O Si O O O O Si O Si O O O O Si O O O O O O Si Si Si Si Si O O O O O Si O O O O O O O O O Si O O O Si Si O O O Si O Si O O Si Si O O Hf Hf O O Hf O Hf O O O O Hf Hf O Hf O Hf O O Hf O O O O O Hf O Hf O O O O Hf O O O O Hf O O Hf O O Hf Hf O O Hf O Hf Hf O Hf O O O Hf O O O Hf O O O O O O Hf Hf O O Ti O O O Ti O Mg Ti Ti Mg Ti O O O O Ti O O O O O", "tags": "0101000011111101111111011001100100101110100001111000001000010100110100101212211221211221122211122111212111112212111122111222121212212212221212221111111111111111111111", "positions_angstrom": [[3.743, 9.258, 7.387], [6.245, 1.378, 13.243], [0.996, 9.025, 6.546], [4.098, 10.493, 14.465], [5.669, 6.847, 7.553], [3.729, 0.395, 7.601], [1.188, 6.043, 6.226], [9.689, 3.949, 5.995], [9.976, 1.935, 13.596], [10.293, 6.803, 12.681], [7.618, 3.506, 12.517], [8.71, 1.457, 9.43], [9.338, 4.703, 14.151], [1.64, 4.289, 10.942], [6.398, 7.084, 8.978], [5.967, 9.022, 13.523], [1.806, 0.864, 12.705], [4.564, 5.436, 15.123], [0.419, 4.598, 9.939], [9.13, 0.375, 10.54], [3.459, 8.512, 15.811], [0.992, 3.111, 11.805], [3.985, 4.706, 6.348], [6.556, 6.278, 18.723], [0.45, 2.391, 17.5], [5.349, 4.508, 5.422], [6.988, 3.467, 7.256], [8.403, 2.927, 10.109], [1.888, 10.365, 10.222], [10.188, 5.199, 8.661], [9.614, 4.097, 7.622], [9.489, 3.046, 17.913], [8.946, 6.193, 8.945], [3.477, 3.138, 6.586], [1.984, 5.629, 11.767], [4.702, 2.614, 8.668], [2.744, 0.315, 11.51], [1.002, 2.214, 13.137], [4.331, 2.782, 10.226], [4.295, 1.884, 7.283], [7.266, 3.729, 10.968], [2.595, 9.152, 6.238], [4.532, 5.652, 7.598], [8.241, 4.316, 5.29], [0.747, 9.041, 8.156], [3.042, 3.761, 10.308], [9.77, 6.266, 14.135], [8.168, 7.856, 10.752], [4.798, 6.585, 14.046], [8.18, 1.117, 6.251], [0.695, 7.567, 5.879], [9.844, 1.242, 8.261], [0.072, 10.287, 6.058], [0.232, 5.026, 5.409], [1.275, 7.888, 10.646], [2.716, 5.594, 5.823], [6.854, 4.629, 6.104], [5.634, 1.477, 6.471], [7.288, 1.22, 8.662], [7.494, 2.838, 15.371], [9.772, 1.103, 6.609], [0.648, 10.124, 17.045], [5.046, 8.304, 7.051], [3.22, 8.6, 8.78], [7.303, 5.312, 10.703], [7.689, 6.624, 9.852], [6.85, 6.189, 6.614], [1.748, 8.922, 9.462], [0.929, 5.877, 7.837], [10.278, 2.436, 5.811], [1.304, 7.07, 12.09], [7.044, 1.832, 7.166], [4.614, 9.865, 17.924], [3.076, 3.067, 21.698], [3.223, 9.928, 19.479], [1.827, 6.559, 23.284], [5.93, 4.814, 23.708], [0.456, 6.287, 15.196], [5.571, 8.113, 18.181], [0.681, 4.81, 23.71], [1.828, 3.061, 23.284], [3.865, 1.338, 19.991], [8.326, 3.061, 21.698], [1.743, 3.111, 14.258], [4.028, 6.665, 18.221], [9.739, 8.309, 22.18], [7.078, 3.062, 23.284], [4.343, 4.677, 20.064], [8.309, 2.881, 19.582], [0.683, 8.31, 23.704], [4.49, 8.313, 22.18], [5.605, 10.063, 21.894], [0.659, 8.977, 15.942], [3.969, 8.444, 13.873], [2.179, 10.211, 17.663], [0.683, 1.312, 23.707], [8.324, 6.564, 21.697], [9.537, 1.355, 20.159], [5.767, 5.36, 16.247], [8.289, 6.789, 19.577], [3.124, 4.815, 23.656], [0.183, 5.108, 18.253], [0.353, 6.558, 21.894], [6.546, 10.16, 11.092], [4.49, 8.409, 20.056], [6.756, 3.472, 18.457], [7.579, 8.932, 14.752], [3.06, 5.577, 15.773], [0.355, 3.062, 21.894], [3.074, 10.061, 21.696], [4.373, 3.851, 14.695], [9.74, 4.81, 22.181], [5.448, 1.234, 16.33], [1.321, 2.187, 18.83], [8.724, 10.035, 19.566], [9.072, 6.239, 17.768], [8.375, 1.315, 23.656], [1.826, 10.06, 23.281], [2.921, 3.138, 19.577], [1.366, 6.671, 17.908], [1.029, 3.798, 16.831], [9.74, 1.312, 22.18], [5.932, 1.312, 23.709], [7.076, 6.562, 23.283], [5.241, 4.781, 18.23], [3.125, 8.312, 23.654], [1.818, 7.318, 16.101], [3.124, 1.313, 23.649], [1.981, 8.285, 19.759], [8.372, 4.813, 23.652], [4.49, 4.813, 22.181], [9.313, 4.821, 19.943], [8.375, 8.312, 23.656], [8.324, 10.063, 21.699], [7.282, 1.457, 16.844], [5.604, 3.062, 21.896], [3.075, 6.562, 21.697], [5.933, 8.314, 23.707], [9.581, 8.213, 20.13], [0.351, 10.061, 21.894], [7.265, 8.634, 19.188], [4.492, 1.312, 22.178], [7.078, 10.062, 23.285], [5.604, 6.564, 21.893], [0.287, 1.153, 16.504], [3.828, 0.131, 16.247], [2.938, 1.743, 16.115], [8.469, 7.058, 14.755], [5.709, 3.292, 10.859], [5.482, 0.071, 12.461], [8.631, 9.476, 13.123], [5.547, 2.356, 14.683], [2.708, 6.705, 19.58], [8.219, 9.544, 11.404], [7.538, 6.327, 16.421], [2.703, 3.467, 15.74], [3.674, 3.617, 17.738], [3.726, 9.635, 12.06], [3.939, 1.41, 11.092], [8.023, 10.457, 15.9], [8.606, 3.102, 13.918], [2.167, 7.762, 13.271], [6.569, 8.072, 16.408], [7.507, 1.033, 18.792], [1.681, 4.953, 19.659], [10.04, 9.891, 18.166]]}, "structure_after_r2SCAN": {"cell_angstrom": [10.5, 10.5, 29.0], "elements": "Si O Si O Si O Si Si O O O Si O Si O O O Si O O O O Si O Si O O O O Si O O O O O O Si Si Si Si Si O O O O O Si O O O O O O O O O Si O O O Si Si O O O Si O Si O O Si Si O O Hf Hf O O Hf O Hf O O O O Hf Hf O Hf O Hf O O Hf O O O O O Hf O Hf O O O O Hf O O O O Hf O O Hf O O Hf Hf O O Hf O Hf Hf O Hf O O O Hf O O O Hf O O O O O O Hf Hf O O Ti O O O Ti O Mg Ti Ti Mg Ti O O O O Ti O O O O O", "tags": "0101000011111101111111011001100100101110100001111000001000010100110100101212211221211221122211122111212111112212111122111222121212212212221212221111111111111111111111", "positions_angstrom": [[3.743, 9.258, 7.387], [6.195, 1.427, 13.192], [0.996, 9.025, 6.546], [4.085, 10.54, 14.502], [5.669, 6.847, 7.553], [3.729, 0.395, 7.601], [1.188, 6.043, 6.226], [9.689, 3.949, 5.995], [10.008, 2.009, 13.626], [10.313, 6.911, 12.698], [7.633, 3.502, 12.52], [8.709, 1.462, 9.428], [9.33, 4.813, 14.114], [1.653, 4.322, 10.938], [6.398, 7.084, 8.978], [5.974, 9.086, 13.556], [1.81, 0.885, 12.714], [4.594, 5.496, 15.139], [0.42, 4.609, 9.943], [9.15, 0.39, 10.542], [3.491, 8.524, 15.836], [1.038, 3.126, 11.796], [3.985, 4.706, 6.348], [6.584, 6.317, 18.742], [0.49, 2.436, 17.496], [5.349, 4.508, 5.422], [6.988, 3.467, 7.256], [8.4, 2.93, 10.109], [1.899, 10.376, 10.226], [10.188, 5.199, 8.661], [9.614, 4.097, 7.622], [9.525, 3.078, 17.923], [8.946, 6.193, 8.945], [3.477, 3.138, 6.586], [1.966, 5.652, 11.787], [4.702, 2.614, 8.668], [2.749, 0.352, 11.511], [1.031, 2.254, 13.142], [4.329, 2.822, 10.218], [4.295, 1.884, 7.283], [7.271, 3.739, 10.974], [2.595, 9.152, 6.238], [4.532, 5.652, 7.598], [8.241, 4.316, 5.29], [0.747, 9.041, 8.156], [3.063, 3.83, 10.292], [9.797, 6.365, 14.147], [8.17, 7.854, 10.765], [4.825, 6.633, 14.051], [8.18, 1.117, 6.251], [0.695, 7.567, 5.879], [9.844, 1.242, 8.261], [0.072, 10.287, 6.058], [0.232, 5.026, 5.409], [1.288, 7.906, 10.643], [2.716, 5.594, 5.823], [6.854, 4.629, 6.104], [5.634, 1.477, 6.471], [7.288, 1.22, 8.662], [7.505, 2.923, 15.356], [9.772, 1.103, 6.609], [0.674, 10.173, 17.051], [5.046, 8.304, 7.051], [3.22, 8.6, 8.78], [7.312, 5.322, 10.715], [7.691, 6.628, 9.855], [6.85, 6.189, 6.614], [1.754, 8.935, 9.46], [0.929, 5.877, 7.837], [10.278, 2.436, 5.811], [1.324, 7.111, 12.093], [7.044, 1.832, 7.166], [4.646, 9.911, 17.927], [3.119, 3.106, 21.705], [3.269, 9.983, 19.486], [1.87, 6.598, 23.291], [5.973, 4.853, 23.715], [0.494, 6.337, 15.2], [5.601, 8.157, 18.196], [0.723, 4.849, 23.717], [1.87, 3.101, 23.291], [3.91, 1.386, 19.997], [8.368, 3.1, 21.705], [1.798, 3.144, 14.254], [4.053, 6.7, 18.253], [9.782, 8.349, 22.187], [7.12, 3.101, 23.292], [4.427, 4.677, 20.071], [8.348, 2.908, 19.594], [0.726, 8.349, 23.711], [4.532, 8.353, 22.187], [5.647, 10.102, 21.901], [0.707, 9.028, 15.943], [3.986, 8.487, 13.903], [2.188, 10.255, 17.7], [0.725, 1.351, 23.714], [8.367, 6.604, 21.704], [9.575, 1.396, 20.16], [5.793, 5.438, 16.267], [8.322, 6.836, 19.586], [3.166, 4.854, 23.663], [0.214, 5.134, 18.282], [0.396, 6.597, 21.901], [6.584, 10.164, 11.067], [4.542, 8.475, 20.068], [6.816, 3.487, 18.387], [7.589, 9.031, 14.782], [3.091, 5.625, 15.797], [0.398, 3.101, 21.901], [3.117, 10.1, 21.703], [4.408, 3.909, 14.72], [9.783, 4.849, 22.188], [5.45, 1.336, 16.334], [1.362, 2.247, 18.828], [8.749, 10.076, 19.564], [9.108, 6.272, 17.788], [8.417, 1.354, 23.663], [1.869, 10.099, 23.288], [2.965, 3.184, 19.584], [1.379, 6.709, 17.938], [1.054, 3.85, 16.828], [9.783, 1.352, 22.187], [5.975, 1.351, 23.716], [7.119, 6.602, 23.29], [5.294, 4.807, 18.234], [3.167, 8.351, 23.662], [1.841, 7.358, 16.138], [3.167, 1.353, 23.656], [2.025, 8.341, 19.776], [8.414, 4.852, 23.66], [4.532, 4.852, 22.188], [9.357, 4.855, 19.96], [8.418, 8.352, 23.663], [8.367, 10.103, 21.706], [7.267, 1.587, 16.881], [5.646, 3.102, 21.902], [3.118, 6.602, 21.704], [5.976, 8.354, 23.714], [9.613, 8.258, 20.136], [0.394, 10.1, 21.901], [7.297, 8.67, 19.195], [4.535, 1.351, 22.185], [7.121, 10.101, 23.292], [5.646, 6.603, 21.9], [0.324, 1.198, 16.504], [3.852, 0.208, 16.262], [2.935, 1.801, 16.154], [8.518, 7.172, 14.785], [5.713, 3.311, 10.852], [5.508, 0.081, 12.419], [8.639, 9.544, 13.138], [5.592, 2.422, 14.655], [2.734, 6.754, 19.592], [8.255, 9.552, 11.41], [7.584, 6.4, 16.431], [2.73, 3.533, 15.749], [3.707, 3.675, 17.743], [3.746, 9.689, 12.072], [3.914, 1.46, 11.074], [7.987, 10.576, 15.92], [8.643, 3.184, 13.931], [2.212, 7.803, 13.254], [6.606, 8.14, 16.427], [7.527, 1.078, 18.816], [1.73, 4.984, 19.677], [10.032, 9.928, 18.135]]}, "run_times": ["melt and quench of 2 cells with the learned potential PET-MAD, 64 runs (166 atoms): 2,293 to 5,733 s each on 4 vCPUs (AMD EPYC, Intel Xeon).", "r²SCAN relaxation, 127 runs (166 atoms): 90 to 1,188 s each on 16 vCPUs (AMD EPYC, Intel Xeon).", "HSE06 single point, 4 runs (166 atoms): 429 to 590 s each on 16 vCPUs (AMD EPYC)."]}